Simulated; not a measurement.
{"material": "Al(001) on LaScO₃(100) (orthorhombic perovskite structure)", "family": "metal films on ceramics with which they would react", "design": {"metal": "Al(001)", "substrate": "LaScO3(100)"}, "interface": "Al(001) on LaScO₃(100) (orthorhombic perovskite structure)", "metal_structure": "fcc", "model": "A clean film on a clean face, at 0 K. It is strained to a common cell with at least six of its atoms to a layer, and never to a smaller one or a multiple of that, even where the two lattices match, so it usually meets the face at many different sites. The work of adhesion is the work to part them, or twice the metal's surface energy if that is less. The contact angle follows from it by the Young–Dupré equation.", "method": "r²SCAN+rVV10 with PAW at 450 eV, in the DFT code. The learned potential PET-MAD searched for the face's reconstruction and the film's placing, and DFT relaxed the lowest that it found, with the ceramic's lower half held and the film's outer layers rigid. There is no dipole correction. Each material's crystal and surface energy, and an insulator's band edges, were calculated once beforehand, and aren't among this design's timed runs.", "check_against_measurements": {"summary": "This method failed its check. On 45 pairs that would react, changes in the work of adhesion were 1.3 J/m² from those of liquid drops, mostly read at second hand, where 0.45 was allowed and predicting none gives 0.94. Under half of the large changes had the right sign. The drops' works were divided by 0.78, for temperature. A real drop lies on the products of its reaction, while this film lies on the unreacted crystal. The angle was not scored, and the height and any barrier are unchecked.", "properties": {}}, "work_of_adhesion_J_per_m2": 1.41, "work_to_part_J_per_m2": 1.41, "work_to_part_before_sides_relax_J_per_m2": 1.88, "work_to_part_by_PET_MAD_J_per_m2": 1.12, "contact_angle_degrees": 80, "metal_surface_energy_J_per_m2": 1.2, "ceramic_surface_energy_mean_of_both_faces_J_per_m2": 1.45, "first_layer_above_highest_ceramic_atom_angstrom": 2.01, "first_layer_to_nearest_ceramic_atom": {"Al–O": {"least_angstrom": 1.8, "mean_angstrom": 2.92}, "Al–La": {"least_angstrom": 3.29, "mean_angstrom": 3.65}, "Al–Sc": {"least_angstrom": 3.36, "mean_angstrom": 3.63}}, "in_the_top_angstrom_of_a_cell_of_the_bare_face": "4 O, 1 La and 2 Sc", "area_angstrom2": 45.7, "film_principal_strains": [0.004, -0.0462], "angle_as_laid_between_film_shortest_in_plane_bond_and_face_shortest_repeat_degrees": 0.0, "k_mesh": [5, 3, 1], "electron_barrier_with_HSE06_edges_eV": 1.98, "ceramic_HSE06_gap_on_its_mesh_eV": 5.86, "barrier_range_over_the_middle_atoms_eV": 0.26, "barrier_definition": "The bulk's HSE06 conduction edge, lined up on the electrostatic potential at the slab's middle atoms, less the slab's r²SCAN+rVV10 Fermi level. The range is the span of those atoms' line-ups. That span is between single sites of a thin, relaxed slab, and isn't the mean's error. In 173 test designs the innermost atoms alone moved the mean by at most about 0.25 eV.", "bulk_HSE06_and_r2SCAN_edges_seconds_on_16_CPUs": 309, "crystals": ["LaScO₃ is indexed in Pnma, with a = 5.776 Å, b = 8.071 Å, c = 5.665 Å, as DFT relaxed it. It started from the Crystallography Open Database's entry 1532823, which PET-MAD relaxed first."], "structure_relaxed_by_PET_MAD": {"cell_angstrom": [[0.0, 5.665, 0.0], [-8.071, 0.0, 0.0], [0.0, 0.0, 29.83]], "elements": ["O", "O", "La", "O", "Sc", "Sc", "O", "La", "O", "O", "O", "O", "La", "O", "Sc", "Sc", "O", "La", "O", "O", "O", "O", "La", "O", "Sc", "Sc", "O", "La", "O", "O", "O", "O", "La", "O", "Sc", "Sc", "O", "La", "O", "O", "Al", "Al", "Al", "Al", "Al", "Al", "Al", "Al", "Al", "Al", "Al", "Al", "Al", "Al", "Al", "Al", "Al", "Al", "Al", "Al", "Al", "Al", "Al", "Al"], "positions_angstrom": [[-4.155, 0.891, 5.501], [-7.952, 0.891, 5.5], [-2.018, 0.109, 6.211], [-6.054, 3.338, 6.114], [-7.97, 2.668, 6.434], [-4.138, 2.668, 6.433], [-2.018, 2.457, 6.499], [-6.055, 5.635, 6.536], [-3.653, 4.466, 7.526], [-0.382, 4.466, 7.526], [-4.447, 1.719, 8.154], [-7.659, 1.718, 8.153], [-2.019, 2.933, 8.971], [-6.054, 5.099, 9.076], [-8.049, 5.636, 9.234], [-4.059, 5.636, 9.233], [-2.018, 0.529, 9.326], [-6.054, 2.774, 9.602], [-3.618, 3.99, 10.446], [-0.418, 3.99, 10.446], [-4.418, 1.141, 11.02], [-7.685, 1.141, 11.022], [-2.016, 5.629, 11.85], [-6.053, 3.36, 12.013], [-0.01, 2.84, 12.162], [-4.025, 2.841, 12.163], [-2.018, 2.309, 12.37], [-6.05, 0.059, 12.403], [-3.668, 4.57, 13.298], [-0.371, 4.568, 13.297], [-4.428, 1.751, 13.982], [-7.682, 1.755, 13.986], [-2.015, 2.822, 14.777], [-6.054, 5.199, 14.818], [-0.067, 5.641, 14.993], [-3.969, 5.638, 14.998], [-2.018, 0.517, 14.983], [-6.052, 2.923, 15.303], [-3.74, 3.883, 16.081], [-0.287, 3.88, 16.073], [-8.642, 3.956, 17.864], [-6.041, 3.89, 18.492], [-11.506, 3.949, 17.87], [-8.705, 6.773, 18.215], [-6.025, 6.709, 18.137], [-11.417, 6.769, 18.218], [-10.068, 5.347, 20.177], [-7.397, 5.36, 20.278], [-4.665, 5.359, 20.276], [-10.058, 2.59, 20.153], [-7.391, 2.474, 20.29], [-4.654, 2.478, 20.278], [-8.717, 3.936, 22.336], [-6.026, 3.936, 22.336], [-11.407, 3.936, 22.336], [-8.717, 6.768, 22.336], [-6.026, 6.768, 22.336], [-11.407, 6.768, 22.336], [-10.062, 5.352, 24.33], [-7.372, 5.352, 24.33], [-4.681, 5.352, 24.33], [-10.062, 2.519, 24.33], [-7.372, 2.519, 24.33], [-4.681, 2.519, 24.33]]}, "structure_relaxed_by_DFT": {"cell_angstrom": [[0.0, 5.665, 0.0], [-8.071, 0.0, 0.0], [0.0, 0.0, 29.83]], "elements": ["O", "O", "La", "O", "Sc", "Sc", "O", "La", "O", "O", "O", "O", "La", "O", "Sc", "Sc", "O", "La", "O", "O", "O", "O", "La", "O", "Sc", "Sc", "O", "La", "O", "O", "O", "O", "La", "O", "Sc", "Sc", "O", "La", "O", "O", "Al", "Al", "Al", "Al", "Al", "Al", "Al", "Al", "Al", "Al", "Al", "Al", "Al", "Al", "Al", "Al", "Al", "Al", "Al", "Al", "Al", "Al", "Al", "Al"], "positions_angstrom": [[-4.155, 0.891, 5.501], [-7.952, 0.891, 5.5], [-2.018, 0.109, 6.211], [-6.054, 3.338, 6.114], [-7.97, 2.668, 6.434], [-4.138, 2.668, 6.433], [-2.018, 2.457, 6.499], [-6.055, 5.635, 6.536], [-3.653, 4.466, 7.526], [-0.382, 4.466, 7.526], [-4.447, 1.719, 8.154], [-7.659, 1.718, 8.153], [-2.019, 2.933, 8.971], [-6.054, 5.099, 9.076], [-8.049, 5.636, 9.234], [-4.059, 5.636, 9.233], [-2.018, 0.529, 9.326], [-6.054, 2.774, 9.602], [-3.618, 3.99, 10.446], [-0.418, 3.99, 10.446], [-4.426, 1.141, 11.0], [-7.68, 1.141, 10.999], [-2.017, 5.62, 11.888], [-6.053, 3.353, 12.01], [-0.005, 2.83, 12.159], [-4.029, 2.829, 12.159], [-2.017, 2.319, 12.315], [-6.053, 0.055, 12.412], [-3.689, 4.547, 13.286], [-0.344, 4.548, 13.285], [-4.422, 1.74, 13.951], [-7.681, 1.739, 13.95], [-2.015, 2.816, 14.753], [-6.051, 5.223, 14.804], [-0.066, 5.64, 14.988], [-3.965, 5.64, 14.988], [-2.016, 0.504, 14.848], [-6.052, 2.931, 15.269], [-3.718, 3.9, 16.066], [-0.308, 3.898, 16.065], [-8.644, 3.939, 17.845], [-6.039, 3.875, 18.417], [-11.508, 3.938, 17.844], [-8.699, 6.777, 18.126], [-6.027, 6.7, 18.122], [-11.426, 6.777, 18.124], [-10.066, 5.327, 20.03], [-7.404, 5.341, 20.177], [-4.657, 5.34, 20.174], [-10.067, 2.533, 20.052], [-7.404, 2.462, 20.191], [-4.66, 2.463, 20.187], [-8.72, 3.917, 22.277], [-6.029, 3.917, 22.277], [-11.41, 3.917, 22.277], [-8.72, 6.749, 22.277], [-6.029, 6.749, 22.277], [-11.41, 6.749, 22.277], [-10.065, 5.333, 24.271], [-7.374, 5.333, 24.271], [-4.684, 5.333, 24.271], [-10.065, 2.5, 24.271], [-7.374, 2.5, 24.271], [-4.684, 2.5, 24.271]]}, "notes_on_the_results": {"warnings": ["By PET-MAD's energies of known phases, these two would react, by 0.09 eV an atom. This is their contact before any new phase has grown."]}, "run_times": ["search of a film's placings with PET-MAD (64 atoms): 53 s on 16 vCPUs (AMD EPYC).", "r²SCAN+rVV10 relaxation of a slab, 5 runs (24 to 64 atoms): 22 to 144 s each on 16 vCPUs (AMD EPYC, Intel Xeon).", "r²SCAN+rVV10 levels of a slab (64 atoms): 21 s on 16 vCPUs (AMD EPYC)."]}